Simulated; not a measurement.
{"formula": "BiCuMo2O8", "space_group": "P1", "property": "second-order optical susceptibility", "method": {"name": "r²SCAN perturbation theory to third order, for the electrons at low frequency with the ions held", "program": "The DFT code, with our own scripts for the figures over directions", "known_error": "In our tests on CdTe, ZnGeP₂, GaAs and ZnO, whose gaps in r²SCAN are under 1.5 eV, the largest entries were 1.2, 1.2, 1.35 and 3.2 times those measured with infrared light (ZnO's by Zu et al., arXiv:2304.14532), and a smaller entry was far rougher."}, "notes": ["The response has local fields but no excitons, and keeps r²SCAN's own gap, which is about 1.0 eV on its k-mesh, though a mesh can miss the band edges.", "d is half of χ⁽²⁾, in Voigt's notation with x along a and y in the plane of a and b. Symmetry, and Kleinman's at low frequency, gives the entries that aren't listed, and all change sign in the inverted crystal.", "A powder's d is Kurtz and Perry's root mean square over orientations, which ignores phase matching. The largest d is a size, without its sign.", "Copper's filled 3d levels lie too high in r²SCAN, which often makes the gap far too narrow, so the electrons' response may be several times too large.", "Where a cation has a lone pair, as Pb, Bi and Sn can, r²SCAN can greatly overstate the polar distortion, as it did in PbTiO₃ and Sn₂P₂S₆.", "The tests that give the known error had no compound of Bi.", "The values leave out spin–orbit coupling.", "The remaining notes are on the crystal's structure and ground state.", "r²SCAN binds monovalent Cu in oxides too weakly against divalent Cu and the metal, by about 0.1 eV for each Cu atom in our test against measurement. So it makes Cu₂O unstable against CuO and Cu, though the real one is stable.", "r²SCAN puts Cu's and Ag's filled d levels too high, so such a compound's gap is typically 0.8 to 1.5 eV too narrow, and can close."], "structure": {"cell": {"a": 4.985, "b": 6.056, "c": 6.143, "alpha": 110.06, "beta": 92.56, "gamma": 112.6}, "sites": [["Bi", "1a", 0, 0, 0], ["Cu", "1a", 0.4731, 0.9831, 0.4766], ["Mo", "1a", 0.2372, 0.4673, 0.6696], ["Mo", "1a", 0.7626, 0.5329, 0.3332], ["O", "1a", -0.0066, 0.2525, 0.7798], ["O", "1a", 0.0201, 0.753, 0.2311], ["O", "1a", 0.0374, 0.6939, 0.6668], ["O", "1a", 0.4496, 0.2918, 0.5222], ["O", "1a", 0.4982, 0.7246, 0.9261], ["O", "1a", 0.5091, 0.2792, 0.0737], ["O", "1a", 0.5495, 0.7091, 0.4764], ["O", "1a", 0.961, 0.3069, 0.3402]], "relaxed_in": "r²SCAN", "starting_structure": "a calculated one from the Alexandria database"}, "values": {"powder_d_pm_per_V": 33.3, "largest_d_with_pump_and_harmonic_polarised_alike_pm_per_V": 69.2, "light_polarised_for_that_d": "at θ = 84° from z and φ = 161° from x", "d_pm_per_V": {"d11": -45.8, "d16": 38.8, "d31": 15.2, "d12": 15.1, "d22": -11.2, "d32": -8.45, "d14": 5.81, "d13": 5.11, "d23": -3.99, "d33": -0.8}, "refractive_indices_for_light_polarised": {"at θ = 30° from z and φ = −89° from x": 2.375, "at θ = 78° from z and φ = 24° from x": 2.786, "at θ = 64° from z and φ = 121° from x": 2.958}, "miller_ratio_pm_per_V": 0.128}, "ground_state": {"method": "r²SCAN", "program": "dft", "energy_above_hull_meV_per_atom": 14, "magnetic_order": "none"}, "notes_on_the_results": {"notes": ["Miller's ratio is the powder's d over the cube of the mean linear susceptibility. The run bounds its own numerical error at 0.05 pm/V in an entry of d."]}, "run_times": {"this_property": ["r²SCAN DFPT Raman tensors and χ⁽²⁾ with their ground state (12 atoms, 80 k-points, further k-points of its own for the field's response): 6.3 min on 16 vCPUs (Intel Xeon)."]}}